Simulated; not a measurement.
{"material": "P6₃/mmc AgCoO₂(0001) on R-3c InF₃(01-12)", "family": "junctions of semiconductors and insulators", "design": {"substrate": "InF3", "film": "AgCoO2", "fit": 1}, "method": "One abrupt interface between two stoichiometric slabs in vacuum, at 0 K, with the film strained to the substrate. Indices are on the axes of each space group's standard setting. Each crystal was relaxed beforehand in r²SCAN+rVV10 in VASP. The learned potential PET-MAD ranked its faces and endings, and with D3 chose the arrangement, and but for magnetic metals and some other magnets set the film's thinning and inner displacements and each slab's far face, which DFT holds as they are. r²SCAN+rVV10 in our DFT code (PAW, 480 eV, dipole correction) relaxed up to 6 Å on each side of the interface, and the same atoms of each slab alone, for up to three pairs of endings. The values are those of the pair with the highest work of separation less the cost of its two cuts, which is the potential's less what the bare slabs gain in DFT. That pair's bare substrate is then looked up in a table, made once beforehand, of the slabs that this library's calculations relaxed for the same cut of that face. The lowest in the same cell and on the same k-mesh is taken, unless one on another mesh, or in a smaller cell that tiles this one, is clearly lower. Any with more paired anions is passed over. The table's slab is run as it stands, in this cell and on this k-mesh, and here it's 0.10 J/m² lower than the search's own. So the work of separation, the substrate's bare levels and the dipole are that slab's. The bare film is the search's own, and may not be its lowest. The field that carries the joined cell's band edges to the interface is still fitted with the search's own slab. Band edges are those of the unstrained bulk crystals in HSE06, plus any spin–orbit shift, lined up by the atoms' potentials in each slab's middle, and followed to the interface along any field there. The spin–orbit shifts of InF₃ and AgCoO₂ are from r²SCAN in VASP.", "check_against_measurements": {"summary": "The valence offsets were compared with published measurements on 103 pairs, whatever face was measured, and the conduction offsets on 40, many of them derived from measured gaps. They were 0.91 and 0.93 eV off (root mean square). Half of the valence offsets were within 0.38 eV, but 19 missed by over 1 eV, and the worst by 3.9 eV. Sorted afterwards, those with a face that is said to be made neutral by a partly filled plane, or with a warning of a field, did no better than predicting no change, and those with a gap of over 6 eV were about 1.2 eV off. The work and the dipole are unchecked. About a fifth of the library was added after this comparison: most of its magnets, ordered alloys and semimetals, every crystal of over 24 atoms, and those with Pr, Nd or a noble gas.", "properties": {"valence offset": {"bar": "missed, with a mean error in a change of 0.92 eV, against a bar of 0.35 and 1.76 for predicting no change", "least_change_taken_as_resolved": "0.95 eV"}, "conduction offset": {"bar": "missed, with a mean error in a change of 0.70 eV, against a bar of 0.35 and 1.42 for predicting no change", "least_change_taken_as_resolved": "0.95 eV"}}}, "known_limit": "Our DFT code often warns that a k-mesh, which is shifted off Γ, lacks the crystal's symmetry. For 107 bulk crystals with that warning, the HSE06 gaps were within 0.1 eV of VASP's. Its effect on the slabs is untested.", "warnings": ["Nothing tests how far the two crystals would react in time, or whether this interface could be grown. Other faces, endings or oxygen contents can give very different values."], "caution": "Some of these results are doubtful; see the notes after them.", "substrate": {"formula": "InF3", "space_group": "R-3c", "lattice_lengths_A": [5.083, 5.083, 14.821], "face": "(01-12)", "cells_in_the_ending": 1, "outer_planes_before_relaxing": "F, F₂ at 1.3 Å, In₂ at 1.9 Å, F₂ at 2.5 Å (the cut goes through a plane of F₂, and leaves it partly filled, with F)", "on_the_relaxed_bare_face": "each element's outermost atom lies at a depth of 0.0 Å for F and 1.3 Å for In", "hse06_gap_eV": 6.44, "r2scan_rvv10_gap_without_spin_orbit_coupling_eV": 5.04, "spin_orbit_coupling_included": true, "bare_ionisation_energy_eV": 10.75, "bare_electron_affinity_eV": 4.31}, "film": {"formula": "AgCoO2", "space_group": "P6_3/mmc", "lattice_lengths_A": [2.853, 2.853, 12.242], "face": "(0001)", "cells_in_the_ending": 2, "outer_planes_before_relaxing": "Ag, O₂ at 2.1 Å", "on_the_relaxed_bare_face": "each element's outermost atom lies at a depth of 0.0 Å for Ag, 1.7 Å for O and 2.6 Å for Co", "note": "The lattice lengths are the unstrained crystal's, and the bare levels the strained film's.", "hse06_gap_eV": 2.75, "r2scan_rvv10_gap_without_spin_orbit_coupling_eV": 1.12, "spin_orbit_coupling_included": true, "bare_ionisation_energy_eV": 5.14, "bare_electron_affinity_eV": 2.39}, "fit": "4 cells of AgCoO₂(0001) on 1 of InF₃(01-12), with [1-100] along [2-1-10], in 29.2 Å² and 104 atoms; the film is strained by +2.9% and +0.7% in the plane and −0.4% along its normal", "values": {"valence_offset_eV": 4.07, "conduction_offset_eV": 0.38, "work_of_separation_J_per_m2": null, "shortest_distance_across_A": 2.29, "interface_dipole_eV": -1.54, "alignment": "staggered (type II), with the lower conduction edge in InF₃ and the higher valence edge in AgCoO₂"}, "standard_errors": {}, "definitions": {"valence_offset_eV": "The film's valence edge less the substrate's.", "conduction_offset_eV": "The film's conduction edge less the substrate's.", "work_of_separation_J_per_m2": "The energy to part the interface into two relaxed slabs, with the film still strained.", "shortest_distance_across_A": "The shortest distance between an atom of the substrate and one of the film.", "interface_dipole_eV": "How far joining raises the film's levels against the substrate's, from where a common vacuum level puts them."}, "search": ["InF₃ ends, before relaxing and in one cell of its face, in F, F₂ at 1.3 Å, In₂ at 1.9 Å, F₂ at 2.5 Å (the cut goes through a plane of F₂, and leaves it partly filled, with F)", "AgCoO₂(0001) is made neutral by a partly filled outer plane, and ends, before relaxing and in 2 cells of its face, in Ag, O₂ at 2.1 Å"], "other_endings": [], "bonding": "shortest distance across 2.29 Å (Ag–F, the film's atom first); contacts within 1.17 times their covalent radii and 0.7 Å of both atoms' shortest: Ag–F 6.8 per nm² at 2.29–2.33 Å, Ag–In 3.4 per nm² at 2.73 Å", "structure": {"cell_A": [[5.083, 0.0, 0.0], [0.0, 5.746, 0.0], [0.0, 0.0, 57.6]], "symbols": "F F F In In F F F F F F In In F F F F F F In In F F F F F F In In F F F F F F In In F F F Ag O O Co Co O O Ag Ag O O Co Co O O Ag Ag O O Co Co O O Ag Ag O O Co Co O O Ag Ag O O Co Co O O Ag Ag O O Co Co O O Ag Ag O O Co Co O O Ag Ag O O Co Co O O Ag", "substrate_atoms": 40, "positions_from_the_learned_potential_A": [[1.65, 5.46, 7.28], [4.27, 0.68, 8.54], [3.55, 3.51, 8.45], [2.54, 5.3, 9.01], [5.05, 2.41, 9.25], [0.92, 4.13, 9.73], [1.71, 1.41, 9.66], [4.19, 2.15, 11.1], [3.25, 5.04, 10.97], [1.65, 2.97, 12.34], [0.87, 0.09, 12.33], [0.0, 1.88, 12.94], [2.54, 4.75, 12.94], [3.41, 0.8, 13.54], [4.21, 3.67, 13.54], [1.74, 4.44, 14.83], [0.81, 1.56, 14.83], [4.21, 5.2, 16.12], [3.41, 2.33, 16.12], [2.54, 4.12, 16.72], [0.0, 1.25, 16.72], [0.87, 3.04, 17.32], [1.67, 0.17, 17.32], [4.28, 0.94, 18.61], [3.35, 3.81, 18.61], [1.67, 1.71, 19.91], [0.87, 4.58, 19.91], [5.08, 0.62, 20.49], [2.55, 3.5, 20.45], [3.44, 5.25, 21.13], [4.16, 2.37, 21.16], [1.7, 3.25, 22.36], [0.79, 0.35, 22.45], [4.33, 3.9, 23.69], [3.4, 1.0, 23.61], [2.6, 2.84, 24.13], [0.03, 5.74, 24.33], [0.92, 1.86, 24.92], [1.8, 4.65, 24.94], [3.39, 2.47, 25.99], [4.32, 3.74, 50.32], [2.82, 3.73, 48.62], [0.21, 2.29, 48.67], [3.63, 2.29, 47.68], [1.1, 3.73, 47.74], [4.51, 3.73, 46.78], [1.94, 2.29, 46.8], [4.5, 3.73, 44.69], [1.95, 2.29, 44.69], [4.5, 3.73, 42.59], [1.96, 2.29, 42.59], [3.64, 2.29, 41.64], [1.1, 3.73, 41.64], [2.79, 3.73, 40.7], [0.25, 2.29, 40.7], [2.79, 3.73, 38.59], [0.25, 2.29, 38.59], [2.79, 3.73, 36.49], [0.25, 2.29, 36.49], [3.64, 2.29, 35.55], [1.1, 3.73, 35.55], [4.5, 3.73, 34.6], [1.96, 2.29, 34.6], [4.5, 3.73, 32.5], [1.95, 2.29, 32.5], [4.49, 3.72, 30.43], [1.95, 2.28, 30.41], [3.64, 2.3, 29.48], [1.11, 3.73, 29.49], [2.79, 3.75, 28.58], [0.24, 2.31, 28.55], [0.13, 3.74, 26.71], [4.32, 0.87, 50.32], [2.82, 0.86, 48.62], [0.21, 5.16, 48.67], [3.63, 5.16, 47.68], [1.1, 0.85, 47.74], [4.51, 0.85, 46.78], [1.94, 5.16, 46.8], [4.5, 0.85, 44.69], [1.95, 5.16, 44.69], [4.5, 0.86, 42.59], [1.96, 5.17, 42.59], [3.64, 5.17, 41.64], [1.1, 0.86, 41.64], [2.79, 0.86, 40.7], [0.25, 5.17, 40.7], [2.79, 0.86, 38.59], [0.25, 5.17, 38.59], [2.79, 0.86, 36.49], [0.25, 5.17, 36.49], [3.64, 5.17, 35.55], [1.1, 0.86, 35.55], [4.5, 0.85, 34.6], [1.96, 5.16, 34.6], [4.5, 0.85, 32.5], [1.95, 5.16, 32.5], [4.51, 0.87, 30.42], [1.94, 5.18, 30.42], [3.62, 5.16, 29.51], [1.1, 0.86, 29.46], [2.8, 0.85, 28.58], [0.22, 5.16, 28.55], [3.78, 0.32, 26.67]], "relaxed_positions_A": [[1.65, 5.46, 7.28], [4.27, 0.68, 8.54], [3.55, 3.51, 8.45], [2.54, 5.3, 9.01], [5.05, 2.41, 9.25], [0.92, 4.13, 9.73], [1.71, 1.41, 9.66], [4.19, 2.15, 11.1], [3.25, 5.04, 10.97], [1.65, 2.97, 12.34], [0.87, 0.09, 12.33], [0.0, 1.88, 12.94], [2.54, 4.75, 12.94], [3.41, 0.8, 13.54], [4.21, 3.67, 13.54], [1.74, 4.44, 14.83], [0.81, 1.56, 14.83], [4.21, 5.2, 16.12], [3.41, 2.33, 16.12], [2.54, 4.12, 16.72], [0.0, 1.25, 16.72], [0.87, 3.04, 17.32], [1.67, 0.17, 17.32], [4.28, 0.94, 18.61], [3.35, 3.81, 18.61], [1.67, 1.71, 19.91], [0.87, 4.58, 19.91], [5.09, 0.62, 20.52], [2.55, 3.5, 20.48], [3.42, 5.28, 21.08], [4.2, 2.41, 21.1], [1.74, 3.22, 22.36], [0.81, 0.34, 22.44], [4.35, 3.93, 23.62], [3.47, 1.04, 23.58], [2.66, 2.85, 24.16], [0.07, 5.74, 24.36], [0.97, 1.86, 24.91], [1.88, 4.69, 24.9], [3.49, 2.49, 26.0], [4.21, 3.75, 50.34], [2.71, 3.73, 48.64], [0.1, 2.29, 48.68], [3.52, 2.29, 47.7], [0.99, 3.73, 47.76], [4.4, 3.73, 46.79], [1.83, 2.29, 46.81], [4.38, 3.73, 44.71], [1.84, 2.29, 44.71], [4.39, 3.73, 42.6], [1.85, 2.29, 42.6], [3.53, 2.3, 41.66], [0.99, 3.73, 41.66], [2.68, 3.73, 40.71], [0.14, 2.3, 40.71], [2.68, 3.73, 38.61], [0.14, 2.3, 38.61], [2.68, 3.73, 36.51], [0.14, 2.3, 36.51], [3.53, 2.29, 35.57], [0.99, 3.73, 35.57], [4.39, 3.73, 34.62], [1.85, 2.29, 34.62], [4.38, 3.73, 32.52], [1.84, 2.29, 32.52], [4.39, 3.72, 30.43], [1.84, 2.29, 30.42], [3.53, 2.3, 29.47], [1.0, 3.72, 29.49], [2.68, 3.75, 28.59], [0.13, 2.29, 28.54], [0.19, 3.8, 26.72], [4.21, 0.87, 50.34], [2.71, 0.86, 48.64], [0.1, 5.17, 48.68], [3.52, 5.17, 47.7], [0.99, 0.86, 47.76], [4.4, 0.86, 46.79], [1.83, 5.17, 46.81], [4.38, 0.86, 44.71], [1.84, 5.17, 44.71], [4.39, 0.86, 42.6], [1.85, 5.17, 42.6], [3.53, 5.17, 41.66], [0.99, 0.86, 41.66], [2.68, 0.86, 40.71], [0.14, 5.17, 40.71], [2.68, 0.86, 38.61], [0.14, 5.17, 38.61], [2.68, 0.86, 36.51], [0.14, 5.17, 36.51], [3.53, 5.17, 35.57], [0.99, 0.86, 35.57], [4.39, 0.86, 34.62], [1.85, 5.17, 34.62], [4.38, 0.86, 32.52], [1.84, 5.17, 32.52], [4.39, 0.87, 30.42], [1.83, 5.18, 30.43], [3.51, 5.16, 29.51], [0.99, 0.87, 29.46], [2.68, 0.85, 28.57], [0.11, 5.16, 28.57], [3.78, 0.33, 26.7]], "largest_force_eV_per_A": 0.065}, "notes_on_the_results": {"warnings": ["InF₃'s bare levels, and so the dipole, are those of its partly filled plane, and may be far from a real surface's. So may the line-up, where the crystals hardly bond.", "Alone, the slab of AgCoO₂ has states deep in its gap, as a face that isn't fully reconstructed does. Its bare levels, the dipole and the work may therefore be far from a real surface's, and so may the line-up where the crystals hardly bond.", "The joined cell has next to no gap in r²SCAN, so the offsets depend on how the states there are filled.", "The joined cell has rearranged, moving an atom of Ag in AgCoO₂ by 1.7 Å, and another search could end elsewhere.", "Alone, the slab of InF₃ has rearranged, moving an atom of F by 1.4 Å. Its bare levels are that slab's, and the work is measured against it.", "The calculated cell of InF₃ differs in shape from its measured one by over 5%, so the fit and the strains may not be the real crystal's.", "Alone, the slab of AgCoO₂ has rearranged, moving an atom of Ag by 1.6 Å. Its bare levels are that slab's, and the work is measured against it.", "The method joins the film to the table's slab again only where under 0.5 J/m² of work is left, so this joined cell is the search's own, and may not be the lowest. A lower one would have a higher work, and could have another line-up and dipole.", "The comparison with measurements had each search's own bare slabs and joined cell, so it doesn't test a work that is found this way."], "why_null": "Values of work_of_separation_J_per_m2 that aren't known to be sound are left out."}, "run_times": ["structure search with the learned potential PET-MAD and D3 (104 atoms): 278 s on 16 vCPUs (AMD EPYC).", "r²SCAN+rVV10 potentials and edges of a bulk crystal in our DFT code, 2 runs (8 atoms): 4 to 10 s each on 16 vCPUs (AMD EPYC).", "HSE06 band edges of a bulk crystal in our DFT code, 2 runs (8 atoms): 8 to 9 s each on 16 vCPUs (AMD EPYC, Intel Xeon).", "r²SCAN+rVV10 relaxation of a slab in our DFT code, 3 runs (40 to 104 atoms): 34 to 622 s each on 16 vCPUs (AMD EPYC).", "r²SCAN+rVV10 single point of a slab in our DFT code, 3 runs (40 to 104 atoms): 14 to 124 s each on 16 vCPUs (AMD EPYC).", "r²SCAN+rVV10 single point of the table's slab in our DFT code (40 atoms): 11 s on 16 vCPUs (AMD EPYC).", "HSE06 band edges of InF₃, at listed points and over the zone, in our DFT code (8 atoms): 15 s on 16 vCPUs (Intel Xeon).", "HSE06 band edges of AgCoO₂, at listed points and over the zone, in our DFT code (8 atoms): 13 s on 16 vCPUs (Intel Xeon)."]}